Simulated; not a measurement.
{"formula": "Tl2Mn2Br7", "space_group": "P-1", "property": "effective masses", "method": {"name": "r²SCAN+U+rVV10 without spin–orbit coupling or phonons, as the bare bands' conductivity masses, averaged over each edge's carriers at 300 K", "program": "The DFT code and BoltzTraP2 26.3.1", "known_error": "Our tests don't cover masses that fail their checks, or that are from a gap under 0.1 eV."}, "notes": ["Values are capped at 50 mₑ. A heavier mass is only rough, and the interpolation's noise can make it far too light.", "These masses can depend strongly on the U, and with the same U two codes differed by a quarter in one of our tests. Real carriers in such a crystal may hop as small polarons, which are left out.", "The remaining notes are on the crystal's structure and ground state.", "In our tests on five chlorides and bromides, the gap in r²SCAN with a U was up to 1.5 eV too narrow.", "r²SCAN+U+rVV10 can choose the wrong magnetic order, or give one to a crystal that really has none."], "caution": "Some of these results are doubtful; see the notes after them.", "structure": {"cell": {"a": 5.54, "b": 9.053, "c": 13.543, "alpha": 97.43, "beta": 90.18, "gamma": 90.08}, "sites": [["Tl", "2i", 0.2448, 0.0117, 0.1647], ["Tl", "2i", 0.2498, 0.4158, 0.6654], ["Mn", "2i", 0.2499, 0.4342, 0.0899], ["Mn", "2i", 0.2524, 0.8845, 0.5609], ["Br", "2i", 0.2492, 0.0944, 0.4504], ["Br", "2i", 0.2491, 0.1631, 0.9918], ["Br", "2i", 0.2499, 0.5568, 0.9211], ["Br", "2i", 0.2504, 0.6263, 0.4809], ["Br", "2i", 0.2506, 0.3389, 0.26], ["Br", "2i", 0.2514, 0.7014, 0.1964], ["Br", "2i", 0.2518, 0.9791, 0.7435]], "relaxed_in": "r²SCAN+U+rVV10 (U = 1.7 eV on Mn)", "starting_structure": "a calculated one from the Alexandria database"}, "values": {"electron_mass_mₑ": null, "hole_mass_mₑ": null}, "ground_state": {"method": "r²SCAN+U+rVV10", "program": "dft", "energy_above_hull_meV_per_atom": 86, "magnetic_order": "antiferromagnetic"}, "notes_on_the_results": {"notes": ["Carrier masses, by BoltzTraP2 on the DFT code's bands in r²SCAN+U+rVV10 without spin–orbit coupling, whose gap is 0.07 eV. They are averaged over the carriers in all of a band edge's valleys at 300 K, with one relaxation time. The figures in these notes are only a guide, and aren't given as values.", "Electrons: 0.81 mₑ at 4° from b, 1.08 at 4° from the normal to the bc plane and 71 normal to the ab plane, with a harmonic mean of 1.38. Their density-of-states mass, with all bands and valleys, is 1.75 mₑ. At the edge's own wavevector, the next band of its spin lies 0.08 eV higher. Among the states within 0.1 eV of the edge, that vertical distance falls to about 0.04 eV.", "Holes: 0.46 mₑ along b, 140 at 4° from the normal to the ab plane and 190 at 4° from the normal to the bc plane, with a harmonic mean of 1.38. Their density-of-states mass, with all bands and valleys, is 3.72 mₑ. At the edge's own wavevector, the next band of its spin lies 0.08 eV lower. Among the states within 0.1 eV of the edge, that vertical distance falls to about 0.06 eV.", "The magnetic cell is twice as large as the crystal's primitive cell. That folds the bands, so the next band can be the same one, brought from another wavevector.", "With a gap under 0.1 eV the masses are unsure, since a slight error in the levels could close it, or change a light mass greatly.", "The remaining notes are on the crystal's structure and ground state.", "The crystal's relaxation began in space group C2/m with 11 atoms in the primitive cell, and didn't keep that symmetry.", "Against the structure on which the magnetic orders were first compared, the lowest one's relaxation shifts atoms by up to 3.99 Å.", "The ground state's band edges weren't searched for again with spin–orbit coupling, so its gap with that may be too wide."]}, "run_times": {"this_property": ["r²SCAN+U+rVV10 single point with band energies, 9 runs (44 atoms, 72 k-points, spin-polarised): from 78 s (bands at 1 k-point) to 9.8 min (bands at 160 k-points) on 16 vCPUs, summing to 52 min.", "BoltzTraP2, band interpolation and Boltzmann transport (44 atoms, 10 bands, 459 irreducible k-points): 3 s on 4 vCPUs (AMD EPYC).", "Together these used 14 vCPU-hours."]}}